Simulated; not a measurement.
{"formula": "YTeO4F", "space_group": "C2/m", "property": "refractive index and optical absorption", "method": {"name": "r²SCAN by independent particles, moved to HSE06's gap, without excitons, local fields, phonons or spin–orbit coupling", "program": "dft", "known_error": "In our tests on 54 crystals with direct gaps over 1.2 eV, it missed the refractive index measured below the gap by 3% on average, while Abbe numbers were about a quarter too high, and absorption near the edge was often only half the measured."}, "notes": ["Local fields, which are strong in a molecule or a molecular ion, would lower the index most along its bonds, and can halve the birefringence. If p, d or f levels of Te form a band edge, spin–orbit coupling mixes them, which can shrink the spread between polarisations.", "The remaining notes are on the crystal's structure and ground state.", "The gap in r²SCAN is typically 20 to 30% too narrow, by our tests."], "structure": {"cell": {"a": 9.302, "b": 7.248, "c": 6.958, "beta": 106.18}, "sites": [["Y", "4i", 0.202, 0, 0.1125], ["Te", "4i", 0.3494, 0, 0.7083], ["O", "4i", 0.2244, 0, 0.4593], ["O", "4i", 0.4538, 0, 0.2736], ["O", "8j", 0.1942, 0.3149, 0.1386], ["F", "4i", 0.0229, 0, 0.8327]], "relaxed_in": "r²SCAN", "starting_structure": "a calculated one from the Alexandria database"}, "values": {"refractive_index_at_long_wavelengths": 1.73, "electronic_permittivity": 3.01, "refractive_index_at_589_nm": 1.76, "refractive_index_at_589_nm_by_polarisation": {"along b": 1.7, "at 28° from a": 1.79, "at 45° from c": 1.8}, "birefringence_at_long_wavelengths": 0.096, "birefringence_at_589_nm": 0.105, "abbe_number": 35, "onset_of_direct_absorption_at_1_per_μm_eV": 4.85, "onset_above_band_gap_eV": 0.02, "onset_of_direct_absorption_at_10_per_μm_eV": 5.29, "direct_absorption_at_589_nm_per_μm": 0, "efficiency_of_an_ideal_solar_cell_0.5_μm_thick_by_direct_absorption_percent": 0.0}, "ground_state": {"method": "r²SCAN", "program": "dft", "energy_above_hull_meV_per_atom": 126, "magnetic_order": "none"}, "notes_on_the_results": {"notes": ["Every transition is moved up by 1.22 eV, which makes the least direct gap 4.83 eV, as in HSE06. That is also its band gap.", "The transition across r²SCAN's least direct gap, at Γ, is allowed: its Kane energy 2|p|²/m is 1.32 eV, as a mean over polarisations.", "Some polarisation reaches 1 per μm at 4.83 eV, and at 5.22 eV all of them do, a spread of 0.39 eV. The first polarisation lies at 16° from c and the last at 35° from a, 88° apart.", "Up to 12 eV, the mean ε₂, smoothed by 0.1 eV, has peaks of 2.6 at 6.1 eV, 2.4 at 8.4 eV, 4.6 at 9.6 eV and 2.6 at 11.6 eV.", "The onsets share the error of HSE06's gap. In our tests on crystals other than halides to which it gave 4 to 6 eV, HSE06 missed 14 measured band gaps by 0.4 eV on average, nearly always too narrow, and 28 edges of absorption by as much, either way."]}, "run_times": {"this_property": ["HSE06 single point with band energies (14 atoms, 30 k-points, bands at 5 k-points): 15 s on 16 vCPUs (AMD EPYC).", "r²SCAN single point with independent-particle optics (14 atoms, 75 k-points, 115 bands, k·p interpolation between the k-points): 50 s on 4 vCPUs (AMD EPYC).", "r²SCAN single point with independent-particle optics (14 atoms, 75 k-points, 1 k-point for the optics, 37 empty bands): 15 s on 4 vCPUs (AMD EPYC).", "Together these used 8.3 vCPU-minutes."]}}